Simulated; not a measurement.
{"property": "formation energy and charge levels of a defect in a 2D semiconductor or insulator", "host": "monolayer ZrS₂ (1T)", "formula": "ZrS2", "defect": "Pt on a site of Zr", "symbol": "Pt_Zr", "series": ["Atoms on a site of Zr, in monolayer ZrS₂, with what is put in changing", "Monolayers with Pt on the site of a cation, with the host changing"], "method": "Plane-wave PAW DFT in our DFT code, on a free-standing monolayer that repeats only in its plane, with no symmetry and no vibrations. r²SCAN+rVV10 made 71 rough relaxations in a cell of 36 sites at one k-point, from different sites, remade bonds, random moves and net spins, and from the lowest neutral shapes among 120 relaxations in a learned potential. The search had no starts from the learned potential PET-MAD. In 3,051 other cases its starts gave a neutral form over 0.1 eV (4% of a typical gap) below the other first starts' in 1.0%, and such a form of another defect in 2.4%. That test covered only neutral states. r²SCAN+rVV10 relaxed the lowest few at each charge in the main cell of 108 sites at Γ, and HSE06, which has no dispersion here, relaxed the lowest few of those, and each charge's shape at the next. r²SCAN+rVV10 also tried HSE06's lowest. rev-vdW-DF2 relaxed only r²SCAN+rVV10's lowest, or failing that HSE06's. Each of these three functionals has its own lattice, which is held. Forces were brought under 0.025 eV/Å. The charges from −2 to +2 were tried. The screened hybrid is a single point on HSE06's structure. It is r²SCAN with a share of exact exchange that follows the sheet's calculated screening, from 9% at short range to 100% at long range. Spin–orbit coupling is only in the values that name it, which are single points with any moment along the normal. Each listed charge's lowest state in the main cell was tested by our DFT code's search for lower electronic states. A charged cell is corrected to a lone defect by our own form of the dielectric-slab correction (after Komsa and others, Phys. Rev. X 4, 031044), with r²SCAN+rVV10's static polarisabilities and the far atoms' potentials.", "lab_check_and_known_error": "This kind missed its lab check for levels, sites and ionisation energies, and passed it for the type of doping. The levels were measured by tunnelling in Mo and W dichalcogenides on substrates, while these sheets are free, and are themselves uncertain by 0.1 to 0.35 eV. With spin–orbit shifts added, HSE06's one-electron levels missed 21 measured depths by 0.30 eV on average (14% of the gap, against a mark of 10%), mostly by being shallower, and ordered 87% of clearly different pairs rightly. Its charge transition levels missed 12 by 0.29 eV (15%), the screened hybrid's by 0.27 (14%), and both ordered only 55% rightly. HSE06 had the measured type of doping in 24 of 26 cases, and the site, shape or spin in 10 of 14, some of them measured on thicker crystals, and two hosts' ionisation energies missed by 3% on average. Before doubtful measurements were set aside those were 25 of 29, 10 of 15 and, for three hosts, 6%. No formation energy was checked against a measurement. In r²SCAN+rVV10, and mostly in Mo and W dichalcogenides, a cell about twice as large moved formation energies and levels by 0.02 eV on average (under 1% of the mean energy or gap), though a shallow carrier's can move by 0.2. In that functional VASP repeated 49 formation energies to 0.02 eV on average (0.7% of their mean size), and 99 levels to under 0.01 eV (0.3% of the gap). In 59 cases from across this kind, a search with three times the starts found an HSE06 state that was over 0.1 eV lower (4% of a typical gap) at 10 of 195 charges, by up to 0.85 eV, though at none in a Mo or W dichalcogenide.", "definitions": "A defect counts as named while its guests stay near their sites and no other atom leaves its own by most of a bond. Other defects of the same atoms, such as swaps, weren't searched in full. Charge transition levels are thermodynamic, between the lowest shapes and spins found at each charge, and include the weakly screened energy of charging a sheet in vacuum. Of the band gaps, only the screened hybrid's and G₀W₀'s have that energy too, so a level just beyond another method's edge (a negative depth) can be inside a free sheet's gap. The screened hybrid's depths can be a few tenths of an eV too large, as its gap is mostly wider than G₀W₀'s and lacks spin–orbit coupling. A substrate or a dielectric would narrow the gap, and make donors and acceptors shallower. A carrier spreads over the cell if its mean weight on the outer half of the atoms is over 60% of that on all. A charge that is only such a carrier isn't counted, and a method that doesn't hold a charge has no value for its levels. A defect that is positive at mid-gap acts as a donor, and one that is negative as an acceptor, while a neutral one may still be a deep trap. There two charges are given where a level lies within 0.1 eV, and a neutral defect's spread carrier counts as given up. The screening length is 2π times the in-plane polarisability. One-electron levels are Kohn–Sham eigenvalues above that method's valence band, aligned by the far atoms with no charge correction. They're among the ten bands on either side of the last filled one, less those that spread over the cell. Without spin or spin–orbit coupling each holds two electrons. HSE06's solid reservoirs have r²SCAN+rVV10's cells, which are scaled to its own minimum unless they hold layers, chains or molecules. In a limit that is rich in one of the host's elements, the monolayer sets the other's, and no further compound is considered. A method in which the monolayer is unstable against its elements has no such limits. Heights count from the bent sheet, and nearest atoms are in Å from the defect's middle, with z along the normal. Moments are Hirshfeld's. A small v is a vacancy.", "notes": ["HSE06 suits metals poorly, so its formation energies that rest on metallic Pt are less sure, though the levels don't rest on that. In HSE06, r²SCAN+rVV10 and rev-vdW-DF2 that metal has a cohesion of about 4.9, 6.1 and 5.9 eV an atom.", "Pt_Zr(-2) has its Pt 0.12 Å from the site in r²SCAN+rVV10, from which rev-vdW-DF2 starts, against HSE06's 0.02.", "At the charge +1, HSE06 didn't hold a further hole at the defect.", "In HSE06 and the screened hybrid the charge +2 is stable over less than 0.15 eV, which is within the method's error.", "In the screened hybrid the charge -1 is stable over less than 0.15 eV, which is within the method's error.", "In HSE06 the charge -2 is stable over less than 0.15 eV, which is within the method's error."], "host_values": {"lattice_constants_Å": {"HSE06": [3.678], "r²SCAN+rVV10": [3.678], "rev-vdW-DF2": [3.664]}, "bonds_in_HSE06_Å": {"Zr–S": [2.56]}, "band_gap_eV": {"HSE06": 2.05, "screened hybrid": 2.86, "r²SCAN+rVV10": 1.54, "rev-vdW-DF2": 1.14, "r²SCAN+rVV10 with spin–orbit coupling": 1.49, "G₀W₀ from r²SCAN, on HSE06's structure": 2.77}, "valence_band_from_the_vacuum_eV": {"HSE06": -7.11, "screened hybrid": -7.51, "r²SCAN+rVV10": -6.8, "rev-vdW-DF2": -6.59, "r²SCAN+rVV10 with spin–orbit coupling": -6.76}, "static_screening_length_in_r²SCAN+rVV10_Å": 122.3, "carriers_trapped_by_the_perfect_sheet": {"about": "In the same cells and methods, the sheet with no defect was searched for a pair of holes or of electrons that traps itself, from joined atoms and broken bonds, and in HSE06 for a single carrier, from a few distortions. A positive depth means that they are lower trapped than in the band, and a negative one that the state is metastable. No barrier to trapping was calculated, and none of this was checked against a measurement.", "states": [{"carriers": "two holes", "structure_in_HSE06": "Of the host's atoms, these have drawn together: S–S from 3.68 to 2.08 Å. Of the host's atoms, these have drawn apart: S–Zr from 2.56 to 3.67 Å (×2). The sheet bends by 0.3 Å across the cell.", "transition": "(+2/0)", "above_the_valence_band_eV": {"HSE06": -0.04, "screened hybrid": 0.24, "r²SCAN+rVV10": -0.44}}]}, "formation_energy_eV_per_formula_unit": {"HSE06": -5.29, "r²SCAN+rVV10": -5.19, "rev-vdW-DF2": -4.7}}, "formation_energy_when_neutral_eV": {"from fcc Pt and hcp Zr": {"HSE06": 4.79, "r²SCAN+rVV10": 5.07, "rev-vdW-DF2": 4.6}, "on the two limits": "They are lower bounds, since a guest's own compounds with the host's elements may form first, which can raise them by several eV.", "Zr-rich, with Pt from fcc Pt": {"HSE06": 4.79, "r²SCAN+rVV10": 5.07, "rev-vdW-DF2": 4.6}, "S-rich, with Pt from fcc Pt": {"HSE06": -0.5, "r²SCAN+rVV10": -0.12, "rev-vdW-DF2": -0.1}}, "charge_with_the_Fermi_level_at_mid_gap": {"HSE06": "0", "screened hybrid": "0", "r²SCAN+rVV10": "0", "rev-vdW-DF2": "0"}, "charges_stable_within_the_gap": {"HSE06": [2, 0, -2], "screened hybrid": [2, 0, -1, -2]}, "charge_transition_levels": [{"transition": "(+2/0)", "caution": "Some of these results are doubtful; see the notes after them.", "from_the_vacuum_eV": {"HSE06": -7.1, "screened hybrid": -7.21, "r²SCAN+rVV10": -7.19, "rev-vdW-DF2": -7.12, "r²SCAN+rVV10 with spin–orbit coupling": -7.19}, "above_the_valence_band_eV": {"HSE06": 0.01, "screened hybrid": 0.3, "r²SCAN+rVV10": -0.39, "rev-vdW-DF2": -0.53, "r²SCAN+rVV10 with spin–orbit coupling": -0.44}, "below_the_conduction_band_eV": {"HSE06": 2.05, "screened hybrid": 2.56, "r²SCAN+rVV10": 1.93, "rev-vdW-DF2": 1.67, "r²SCAN+rVV10 with spin–orbit coupling": 1.93}, "notes_on_the_results": {"caution": ["In HSE06 and the screened hybrid the perfect sheet's own level for trapped holes is deeper than this one or within 0.2 eV of it, so in this step the defect holds them little better, if at all. In HSE06 and the screened hybrid the two carriers come together (negative U), as no stable state was found at the charge +1."]}}, {"transition": "(0/-1)", "from_the_vacuum_eV": {"HSE06": -5.05, "screened hybrid": -5.12, "r²SCAN+rVV10": -5.08, "r²SCAN+rVV10 with spin–orbit coupling": -5.06}, "above_the_valence_band_eV": {"HSE06": 2.05, "screened hybrid": 2.38, "r²SCAN+rVV10": 1.72, "r²SCAN+rVV10 with spin–orbit coupling": 1.7}, "below_the_conduction_band_eV": {"HSE06": 0.0, "screened hybrid": 0.47, "r²SCAN+rVV10": -0.18, "r²SCAN+rVV10 with spin–orbit coupling": -0.21}, "notes_on_the_results": {"caution": ["In HSE06 the charge -1 is never the lowest (negative U)."]}}, {"transition": "(-1/-2)", "from_the_vacuum_eV": {"HSE06": -5.13, "screened hybrid": -5.11, "r²SCAN+rVV10": -5.02, "r²SCAN+rVV10 with spin–orbit coupling": -4.97}, "above_the_valence_band_eV": {"HSE06": 1.98, "screened hybrid": 2.4, "r²SCAN+rVV10": 1.78, "r²SCAN+rVV10 with spin–orbit coupling": 1.79}, "below_the_conduction_band_eV": {"HSE06": 0.07, "screened hybrid": 0.46, "r²SCAN+rVV10": -0.25, "r²SCAN+rVV10 with spin–orbit coupling": -0.29}, "notes_on_the_results": {"caution": ["In HSE06 the charge -1 is never the lowest (negative U)."]}}, {"transition": "(0/-2)", "from_the_vacuum_eV": {"HSE06": -5.09, "screened hybrid": -5.12, "r²SCAN+rVV10": -5.05, "rev-vdW-DF2": -5.14, "r²SCAN+rVV10 with spin–orbit coupling": -5.01}, "above_the_valence_band_eV": {"HSE06": 2.02, "screened hybrid": 2.39, "r²SCAN+rVV10": 1.75, "rev-vdW-DF2": 1.45, "r²SCAN+rVV10 with spin–orbit coupling": 1.74}, "below_the_conduction_band_eV": {"HSE06": 0.04, "screened hybrid": 0.47, "r²SCAN+rVV10": -0.22, "rev-vdW-DF2": -0.31, "r²SCAN+rVV10 with spin–orbit coupling": -0.25}}], "agreement_of_the_methods": "HSE06, r²SCAN+rVV10 and rev-vdW-DF2 agree on the sign of the formation energy from the elements, and span 0.47 eV, or 9% of the largest. HSE06, screened hybrid, r²SCAN+rVV10 and rev-vdW-DF2 agree on its charge at mid-gap. From the vacuum, the 4 functionals' (+2/0) levels span 0.11 eV, or 5% of HSE06's gap. From the vacuum, the 3 functionals' (0/-1) levels span 0.07 eV, or 3% of HSE06's gap. From the vacuum, the 3 functionals' (-1/-2) levels span 0.11 eV, or 5% of HSE06's gap. From the vacuum, the 4 functionals' (0/-2) levels span 0.09 eV, or 4% of HSE06's gap.", "states": [{"charge": 2, "method": "HSE06", "net_spin_μB": 0, "structure": "One Pt lies 0.06 Å sideways from a site of Zr, with 6 S at 2.38 (×2) and 2.41 (×4) Å and 2 Zr at 3.60 Å. Of the host's atoms, these have drawn together: S–S from 3.68 to 2.05 Å. Of the host's atoms, these have drawn apart: S–Zr from 2.56 to 3.76 Å (×2).", "Bader_charges_e": ["Pt +0.47"], "one_electron_levels_in_the_gap_eV": {"HSE06": ["2.01: empty, 48% on S, 43% on Zr, 9% on Pt"], "r²SCAN+rVV10 with spin–orbit coupling": ["1.39 (×2): empty"]}, "charge_correction_eV": 1.76, "nearest_atoms": ["Pt 0.00 0.00 -0.11", "S 0.59 1.52 1.63", "S 1.61 -0.25 1.63", "S -1.72 -0.99 1.27", "S 0.06 -1.94 -1.52", "S -1.65 1.02 -1.52", "S 1.76 1.02 -1.40", "Zr -3.60 0.03 -0.15", "Zr -1.78 -3.13 -0.15", "Zr 3.83 0.15 -0.13", "Zr 2.04 3.25 -0.13", "Zr 1.84 -3.41 -0.41", "Zr -2.03 3.30 -0.41"], "next_states_found": [{"higher_by_eV": {"HSE06": 0.27}, "net_spin_μB": 0, "structure": "One Pt lies 0.07 Å along the normal and 0.13 Å sideways from a site of Zr, with 5 S at 2.31 and 2.38 (×4) Å and 4 Zr at 3.62, 3.64 and 3.67 (×2) Å. From it, that site's other neighbours are 1 S at 3.47 Å. Of the host's atoms, these have drawn together: S–S from 3.68 to 2.08 Å. Of the host's atoms, these have drawn apart: S–Zr from 2.56 to 3.71 Å. The sheet bends by 0.3 Å across the cell."}]}, {"charge": 0, "method": "HSE06", "net_spin_μB": 0, "structure": "One Pt lies on a site of Zr, with 6 S at 2.42 Å and 6 Zr at 3.64 Å.", "Bader_charges_e": ["Pt +0.53"], "one_electron_levels_in_the_gap_eV": {"HSE06": [], "r²SCAN+rVV10 with spin–orbit coupling": []}, "nearest_atoms": ["Pt 0.00 0.00 0.00", "S 1.71 -0.99 1.39", "S 0.00 -1.98 -1.39", "S 0.00 1.98 1.39", "S 1.72 0.99 -1.39", "S -1.71 -0.99 1.40", "S -1.72 0.99 -1.39", "Zr -1.82 3.15 0.01", "Zr 3.64 0.00 0.00", "Zr -3.64 0.00 0.00", "Zr 1.82 -3.15 0.00", "Zr 1.82 3.15 0.00", "Zr -1.82 -3.15 0.01"]}, {"charge": -1, "method": "HSE06", "net_spin_μB": 1, "structure": "One Pt lies on a site of Zr, with 6 S at 2.42 (×4) and 2.72 (×2) Å and 6 Zr at 3.56 (×2), 3.59 (×2) and 3.61 (×2) Å. The sheet bends by 0.2 Å across the cell.", "largest_moments_μB": ["Pt 0.45", "S 0.17", "S 0.17"], "Bader_charges_e": ["Pt +0.44"], "one_electron_levels_in_the_gap_eV": {"HSE06": ["0.96: up, filled, 58% on S, 29% on Pt, 12% on Zr"], "r²SCAN+rVV10 with spin–orbit coupling": ["1.11: filled"]}, "charge_correction_eV": 0.44, "nearest_atoms": ["Pt 0.00 0.00 0.00", "S -0.07 -2.01 -1.36", "S -1.77 0.95 -1.35", "S 0.05 2.01 1.36", "S 1.76 -0.96 1.36", "S -1.89 -1.09 1.62", "S 1.88 1.09 -1.63", "Zr -1.79 3.08 0.00", "Zr 1.77 -3.09 0.00", "Zr 3.59 0.03 -0.17", "Zr 1.82 3.10 -0.17", "Zr -1.84 -3.11 0.17", "Zr -3.61 -0.04 0.17"]}, {"charge": -2, "method": "HSE06", "net_spin_μB": 0, "structure": "One Pt lies on a site of Zr, with 4 S at 2.39 Å and 6 Zr at 3.46 (×2), 3.60 (×2) and 3.64 (×2) Å. From it, that site's other neighbours are 2 S at 3.29 and 3.32 Å. The sheet bends by 0.5 Å across the cell.", "Bader_charges_e": ["Pt +0.23"], "one_electron_levels_in_the_gap_eV": {"HSE06": ["0.58: filled, 55% on S, 38% on Pt, 7% on Zr"], "r²SCAN+rVV10 with spin–orbit coupling": ["0.19 (×2): filled", "0.79 (×2): filled"]}, "charge_correction_eV": 1.8, "nearest_atoms": ["Pt 0.00 0.00 0.00", "S 0.21 2.03 1.24", "S 1.87 -0.83 1.24", "S -0.19 -2.02 -1.25", "S -1.85 0.85 -1.25", "S -2.22 -1.28 2.06", "S 2.25 1.30 -2.06", "Zr 1.74 -2.98 0.00", "Zr -1.71 3.00 0.00", "Zr -1.85 -3.06 0.45", "Zr -3.58 -0.07 0.45", "Zr 3.61 0.09 -0.45", "Zr 1.88 3.09 -0.45"]}], "lowest_neutral_shapes_of_the_search": [{"method": "r²SCAN+rVV10, roughly, in the small cell", "above_the_lowest_eV": 0.0, "net_spin_μB": 0, "structure": "One Pt lies on a site of Zr, with 6 S at 2.44 Å and 6 Zr at 3.63 (×3) and 3.65 (×3) Å."}, {"method": "r²SCAN+rVV10, roughly, in the small cell", "above_the_lowest_eV": 1.61, "net_spin_μB": 0, "structure": "One S lies 0.40 Å outwards and 1.01 Å sideways from a site of S, with 1 S at 2.12 Å and 2 Zr at 2.52 and 2.72 Å. One Pt lies 0.07 Å along the normal and 0.17 Å sideways from a site of Zr, with 4 S at 2.37, 2.40 (×2) and 2.42 Å and 5 Zr at 3.31, 3.52, 3.57, 3.64 and 3.71 Å. From it, that site's other neighbours are 1 S at 3.12 Å. Those two sites are 2.57 Å apart. Of the host's atoms, these have drawn apart: S–Zr from 2.57 to 3.52 Å."}], "run_times": ["r²SCAN+rVV10 single point in our DFT code (36 atoms): 11 s on 4 vCPUs (AMD EPYC).", "r²SCAN+rVV10 rough relaxations of the search, up to eight in turn, in our DFT code, 16 runs (36 atoms): 22 to 758 s each on 4 vCPUs (AMD EPYC 9755).", "relaxations with a learned potential, and not DFT (36 atoms): 4 s on one shared H100.", "r²SCAN+rVV10 single point in our DFT code, 6 runs (108 atoms): 44 to 199 s each on 16 vCPUs (AMD EPYC, AMD EPYC 9755).", "r²SCAN+rVV10 relaxation in our DFT code, 11 runs (108 atoms): 125 to 628 s each on 16 vCPUs (AMD EPYC 9755).", "HSE06 single point in our DFT code (108 atoms): 15 s on one H200.", "HSE06 relaxation in our DFT code, 12 runs (108 atoms): 11 to 28 s each on one H100.", "HSE06 search for a lower electronic state in our DFT code, 4 runs (108 atoms): 27 to 47 s each on one H100.", "r²SCAN+rVV10 search for a lower electronic state in our DFT code, 4 runs (108 atoms): 472 to 539 s each on 16 vCPUs (AMD EPYC 9755).", "screened hybrid single point in our DFT code (108 atoms): 37 s on one H200.", "screened hybrid single point with a search for a lower electronic state in our DFT code, 4 runs (108 atoms): 54 to 126 s each on one H100.", "rev-vdW-DF2 single point in our DFT code (108 atoms): 21 s on 16 vCPUs (AMD EPYC).", "rev-vdW-DF2 relaxation with a search for a lower electronic state in our DFT code, 4 runs (108 atoms): 108 to 327 s each on 16 vCPUs (AMD EPYC 9755).", "r²SCAN+rVV10 spin–orbit single point in our DFT code (108 atoms): 15 s on one H200.", "r²SCAN+rVV10 spin–orbit single point with a search for a lower electronic state in our DFT code, 4 runs (108 atoms): 22 to 32 s each on one H100."]}